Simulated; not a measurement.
{"formula": "SbPS4", "space_group": "P2_1/m", "property": "effective masses", "method": {"name": "r²SCAN+rVV10 without spin–orbit coupling or phonons, as the bare bands' conductivity masses, averaged over each edge's carriers at 300 K", "program": "The DFT code and BoltzTraP2 26.3.1", "known_error": "In our tests against HSE06 with spin–orbit coupling, r²SCAN's mean masses were 8% off for the electrons of 12 semiconductors and 13% off for the holes of nine, which were mostly too light."}, "notes": ["A carrier's mass is the harmonic mean over directions.", "The distance to the next band is the least at one k-point, among the states within 0.1 eV of the edge.", "Spin–orbit coupling on its heavy atoms can change the masses markedly.", "Coordinates of k are in the reciprocal axes of the conventional cell.", "The remaining notes are on the crystal's structure and ground state.", "The gap in r²SCAN+rVV10 is typically 20 to 30% too narrow, by our tests."], "caution": "Some of these results are doubtful; see the notes after them.", "structure": {"cell": {"a": 5.763, "b": 8.346, "c": 6.222, "beta": 90.95}, "sites": [["Sb", "2e", 0.0928, 0.25, 0.1986], ["P", "2e", 0.8489, 0.25, 0.6599], ["S", "2e", 0.199, 0.25, 0.5934], ["S", "2e", 0.7021, 0.25, 0.3513], ["S", "4f", 0.2524, 0.5631, 0.158]], "relaxed_in": "r²SCAN+rVV10", "starting_structure": "a calculated one from the Open Quantum Materials Database"}, "values": {"electron_mass_mₑ": 0.79, "electron_masses_by_direction_mₑ": {"at 10° from c": 0.37, "along b": 1.6, "at 10° from the normal to the bc plane": 2.0}, "electron_density_of_states_mass_mₑ": 1.4, "effective_density_of_conduction_states_at_300_K_per_cm3": 4e+19, "conduction_bottom_at": "near k = (0.43, 0, 0.49)", "distance_to_the_next_conduction_band_eV": 0.25, "hole_mass_mₑ": 0.42, "hole_masses_by_direction_mₑ": {"along b": 0.16, "at 12° from c": 1.7, "at 12° from the normal to the bc plane": 5.3}, "hole_density_of_states_mass_mₑ": 2.0, "effective_density_of_valence_states_at_300_K_per_cm3": 6.8e+19, "valence_top_at": "near k = (0.49, 0.45, −0.5)", "distance_to_the_next_valence_band_eV": 0.0}, "ground_state": {"method": "r²SCAN+rVV10", "program": "dft", "energy_above_hull_meV_per_atom": 78, "magnetic_order": "none"}, "notes_on_the_results": {"notes": ["The interpolation failed our checks on a uniform k-mesh of 180 points, so these masses are from one of 480, with any finer points near the band edges.", "A check of the slopes at some points suggests that the interpolation makes the holes about 9% too heavy.", "The remaining notes are on the crystal's structure and ground state.", "Started from a learned potential's guess instead, DFT relaxes the crystal into another form, with space group P2_1/m and 23.96 Å³ per atom, which is 34 meV per atom lower.", "The crystal lies 78 meV per atom above another structure of this formula, a measured one (COD 4101248) in space group P-1."]}, "run_times": {"this_property": ["r²SCAN+rVV10 single point with band energies, 12 runs (12 atoms, 36 k-points): from 6 s (bands at 62 k-points) to 22 s (bands at 779 k-points) on 16 vCPUs (AMD EPYC), summing to 2.5 min.", "r²SCAN+rVV10 single point with band energies, 2 runs (12 atoms, 36 k-points, bands at 2 k-points): 8 to 9 s each on 4 vCPUs (AMD EPYC).", "BoltzTraP2, band interpolation and Boltzmann transport (12 atoms, 5 bands, 740 irreducible k-points): 29 s on 4 vCPUs (AMD EPYC).", "BoltzTraP2, band interpolation and Boltzmann transport (12 atoms, 5 bands, 2,171 irreducible k-points): 2.5 min on 32 vCPUs (Intel Xeon).", "Together these used 2.1 vCPU-hours."]}}